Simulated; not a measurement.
{"formula": "BaMgMnS3", "space_group": "Cmcm", "property": "band gap", "method": {"name": "HSE06, without phonons or spin–orbit coupling", "program": "dft", "known_error": "In our tests on eight chalcogenides of divalent manganese, HSE06 missed the measured gap by 0.3 eV on average, and was about 1 eV too narrow in the one oxide."}, "notes": ["Whether the gap is direct is judged in the zone of the magnetic cell, which is twice as large as the crystal's primitive cell and folds its bands.", "Excitations within a partly filled d shell can absorb light far below this gap.", "The remaining notes are on the crystal's structure and ground state.", "r²SCAN can choose the wrong magnetic order, or give one to a crystal that really has none."], "structure": {"cell": {"a": 4.037, "b": 13.673, "c": 9.859}, "sites": [["Ba", "4c", 0, 0.2517, 0.25], ["Mg", "4a", 0, 0, 0], ["Mn", "4c", 0, 0.5276, 0.25], ["S", "4c", 0, 0.9345, 0.25], ["S", "8f", 0, 0.3733, 0.5555]], "relaxed_in": "r²SCAN", "starting_structure": "a calculated one from the Open Quantum Materials Database"}, "values": {"band_gap_eV": 2.88, "gap_type": "indirect", "least_direct_gap_eV": 2.92}, "ground_state": {"method": "r²SCAN", "program": "dft", "energy_above_hull_meV_per_atom": 51, "band_gap_eV": 1.91, "magnetic_order": "antiferromagnetic"}, "run_times": {"this_property": ["HSE06 single point with band energies (24 atoms, 20 k-points, bands at 8 k-points, spin-polarised): 72 s on 32 vCPUs (AMD EPYC)."]}}